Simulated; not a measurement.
{"formula": "Li23Sr6", "space_group": "Fm-3m", "property": "Bader charges", "method": {"name": "r²SCAN, with Bader's analysis of the density", "program": "our DFT code", "known_error": "In our tests on over 100 crystals, our DFT code's and VASP's mean charges of an element differed by 0.01 e in the median, and by about 0.3 e at most, in perchlorates, where our DFT code's match a calculation with all the electrons."}, "notes": ["A Bader charge is not an oxidation state: in a salt it's usually smaller, and in an alloy it also counts how the atoms share the space.", "Our own script averages the atoms' charges, and gives any maximum of the density on a bond between two like atoms of a non-metal or metalloid to those atoms.", "Electrons between the atoms, as in an electride, count as an atom's unless the density has a maximum there."], "structure": {"cell": {"a": 14.932}, "sites": [["Li", "4a", 0, 0, 0], ["Li", "24d", 0, 0.25, 0.25], ["Li", "32f", 0.1213, 0.1213, 0.1213], ["Li", "32f", 0.3226, 0.3226, 0.3226], ["Sr", "24e", 0.2941, 0, 0]], "relaxed_in": "r²SCAN", "starting_structure": "a measured one from the Crystallography Open Database"}, "values": {"mean_charges_e": {"Li": 0.83, "Sr": 0.93}, "mean_basin_volumes_Å3": {"Li": 5.1, "Sr": 33.9}, "electrons_outside_the_atoms_per_formula_unit": 24.62}, "ground_state": {"method": "r²SCAN", "program": "our DFT code", "energy_above_hull_meV_per_atom": 0, "magnetic_order": "none"}, "notes_on_the_results": {"notes": ["The density has maxima away from the nuclei, whose 24.62 electrons per formula unit belong to no atom.", "The basins leave out 61% of the cell, where the density is under 0.001 electrons per bohr³ or belongs to no atom."]}, "run_times": {"this_property": ["Our DFT code, r²SCAN single point with Bader charges (29 atoms, 5×5×5 k-mesh): 22 s on 16 vCPUs (AMD EPYC)."]}}